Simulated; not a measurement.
{"series": "Responses to fields and strains: AlN with 8 X on cation sites and 8 Sn on cation sites, in a cell of 48 formula units, stress-free", "what_changes": "the element X", "about": "These values are gathered from the members' own records, and the series may have further members that aren't given here. A pair of members is compared in the methods that have both. The methods disagree on it if two put it in opposite orders, each by more than any stated margin, and it's otherwise too close to tell if one is within that margin. Signs are counted likewise. A percentage is null where the mean size is within the margin. Agreement between methods doesn't show that they're right.", "quantities": [{"quantity": "the wurtzite phase's static permittivity along c", "methods_and_checks": ["DFT, for one domain at 0 K, from structures that the learned potential PET-MAD proposed. Each functional has its own relaxations. Against measurements, the static permittivity of stress-free cells in r²SCAN+rVV10 had errors of −35 to +15% (9 values) in AlN and its alloys."], "members": [{"member": "Be", "r²SCAN+rVV10": 11.05, "r²SCAN": 11.11, "PBEsol": 11.76, "LDA": 11.39, "HSE06": 10.88}, {"member": "Mg", "r²SCAN+rVV10": 10.25, "r²SCAN": 10.27, "PBEsol": 11.04, "LDA": 10.71, "HSE06": 10.08}, {"member": "Ca", "r²SCAN+rVV10": 11.15, "r²SCAN": 11.24, "PBEsol": 11.97, "LDA": 11.6, "HSE06": 11.01}, {"member": "Sr", "note": "No value in r²SCAN+rVV10. It had 1 of its 24 columns turn over."}], "agreement": {"margin": 0.05, "all methods": {"on_each_member's_sign": {"agree": 3, "disagree": 0}, "on_each_pair's_order": {"agree": 3, "disagree": 0}}, "r²SCAN against r²SCAN+rVV10": {"on_each_member's_sign": {"agree": 3, "disagree": 0}, "on_each_pair's_order": {"agree": 3, "disagree": 0}, "mean_difference": 0.0567, "mean_absolute_difference_as_percent_of_the_mean_size": 0.5, "mean_absolute_difference_in_changes_between_members_as_percent_of_their_mean_size": 7.8}, "PBEsol against r²SCAN+rVV10": {"on_each_member's_sign": {"agree": 3, "disagree": 0}, "on_each_pair's_order": {"agree": 3, "disagree": 0}, "mean_difference": 0.773, "mean_absolute_difference_as_percent_of_the_mean_size": 7.1, "mean_absolute_difference_in_changes_between_members_as_percent_of_their_mean_size": 12.2}, "LDA against r²SCAN+rVV10": {"on_each_member's_sign": {"agree": 3, "disagree": 0}, "on_each_pair's_order": {"agree": 3, "disagree": 0}, "mean_difference": 0.417, "mean_absolute_difference_as_percent_of_the_mean_size": 3.9, "mean_absolute_difference_in_changes_between_members_as_percent_of_their_mean_size": 13.3}, "HSE06 against r²SCAN+rVV10": {"on_each_member's_sign": {"agree": 3, "disagree": 0}, "on_each_pair's_order": {"agree": 3, "disagree": 0}, "mean_difference": -0.16, "mean_absolute_difference_as_percent_of_the_mean_size": 1.5, "mean_absolute_difference_in_changes_between_members_as_percent_of_their_mean_size": 3.3}}}, {"quantity": "the wurtzite phase's e33, in C/m²", "methods_and_checks": ["DFT, for one domain at 0 K, from structures that the learned potential PET-MAD proposed. Each functional has its own relaxations. Against measurements, the constants e of stress-free cells in r²SCAN+rVV10 had errors of −13 to +24% (14 values) in AlN and its alloys."], "members": [{"member": "Be", "r²SCAN+rVV10": 1.42, "r²SCAN": 1.35, "PBEsol": 1.48, "LDA": 1.56, "HSE06": 1.41}, {"member": "Mg", "r²SCAN+rVV10": 1.55, "r²SCAN": 1.49, "PBEsol": 1.57, "LDA": 1.65, "HSE06": 1.53}, {"member": "Ca", "r²SCAN+rVV10": 1.39, "r²SCAN": 1.33, "PBEsol": 1.43, "LDA": 1.52, "HSE06": 1.35}, {"member": "Sr", "note": "No value in r²SCAN+rVV10. It had 1 of its 24 columns turn over."}], "agreement": {"margin": 0.015, "all methods": {"on_each_member's_sign": {"agree": 3, "disagree": 0}, "on_each_pair's_order": {"agree": 3, "disagree": 0}}, "r²SCAN against r²SCAN+rVV10": {"on_each_member's_sign": {"agree": 3, "disagree": 0}, "on_each_pair's_order": {"agree": 3, "disagree": 0}, "mean_difference": -0.0633, "mean_absolute_difference_as_percent_of_the_mean_size": 4.4, "mean_absolute_difference_in_changes_between_members_as_percent_of_their_mean_size": 6.2}, "PBEsol against r²SCAN+rVV10": {"on_each_member's_sign": {"agree": 3, "disagree": 0}, "on_each_pair's_order": {"agree": 3, "disagree": 0}, "mean_difference": 0.04, "mean_absolute_difference_as_percent_of_the_mean_size": 2.8, "mean_absolute_difference_in_changes_between_members_as_percent_of_their_mean_size": 25.0}, "LDA against r²SCAN+rVV10": {"on_each_member's_sign": {"agree": 3, "disagree": 0}, "on_each_pair's_order": {"agree": 3, "disagree": 0}, "mean_difference": 0.123, "mean_absolute_difference_as_percent_of_the_mean_size": 8.5, "mean_absolute_difference_in_changes_between_members_as_percent_of_their_mean_size": 25.0}, "HSE06 against r²SCAN+rVV10": {"on_each_member's_sign": {"agree": 3, "disagree": 0}, "on_each_pair's_order": {"agree": 3, "disagree": 0}, "mean_difference": -0.0233, "mean_absolute_difference_as_percent_of_the_mean_size": 1.6, "mean_absolute_difference_in_changes_between_members_as_percent_of_their_mean_size": 18.7}}}, {"quantity": "the wurtzite phase's d33 with its plane clamped, in pm/V", "methods_and_checks": ["DFT, for one domain at 0 K, from structures that the learned potential PET-MAD proposed. Each functional has its own relaxations. Against measurements, the constants d of stress-free cells in r²SCAN+rVV10 had errors of −22 to +28% (9 values) in AlN and its alloys."], "members": [{"member": "Be", "r²SCAN+rVV10": 4.12, "r²SCAN": 3.95, "PBEsol": 4.57, "LDA": 4.59, "HSE06": 4.1}, {"member": "Mg", "r²SCAN+rVV10": 5.02, "r²SCAN": 4.85, "PBEsol": 5.46, "LDA": 5.45, "HSE06": 4.94}, {"member": "Ca", "r²SCAN+rVV10": 5.24, "r²SCAN": 5.02, "PBEsol": 5.78, "LDA": 5.83, "HSE06": 5.08}, {"member": "Sr", "note": "No value in r²SCAN+rVV10. It had 1 of its 24 columns turn over."}], "agreement": {"margin": 0.05, "all methods": {"on_each_member's_sign": {"agree": 3, "disagree": 0}, "on_each_pair's_order": {"agree": 3, "disagree": 0}}, "r²SCAN against r²SCAN+rVV10": {"on_each_member's_sign": {"agree": 3, "disagree": 0}, "on_each_pair's_order": {"agree": 3, "disagree": 0}, "mean_difference": -0.187, "mean_absolute_difference_as_percent_of_the_mean_size": 3.9, "mean_absolute_difference_in_changes_between_members_as_percent_of_their_mean_size": 4.5}, "PBEsol against r²SCAN+rVV10": {"on_each_member's_sign": {"agree": 3, "disagree": 0}, "on_each_pair's_order": {"agree": 3, "disagree": 0}, "mean_difference": 0.477, "mean_absolute_difference_as_percent_of_the_mean_size": 9.9, "mean_absolute_difference_in_changes_between_members_as_percent_of_their_mean_size": 8.9}, "LDA against r²SCAN+rVV10": {"on_each_member's_sign": {"agree": 3, "disagree": 0}, "on_each_pair's_order": {"agree": 3, "disagree": 0}, "mean_difference": 0.497, "mean_absolute_difference_as_percent_of_the_mean_size": 10.4, "mean_absolute_difference_in_changes_between_members_as_percent_of_their_mean_size": 14.3}, "HSE06 against r²SCAN+rVV10": {"on_each_member's_sign": {"agree": 3, "disagree": 0}, "on_each_pair's_order": {"agree": 3, "disagree": 0}, "mean_difference": -0.0867, "mean_absolute_difference_as_percent_of_the_mean_size": 1.8, "mean_absolute_difference_in_changes_between_members_as_percent_of_their_mean_size": 12.5}}}, {"quantity": "the wurtzite phase's thickness coupling kt², in %", "methods_and_checks": ["DFT, for one domain at 0 K, from structures that the learned potential PET-MAD proposed. Each functional has its own relaxations. Against measurements, the coupling of stress-free cells in r²SCAN+rVV10 had errors of −4 to +94% (7 values) in AlN and its alloys."], "members": [{"member": "Be", "r²SCAN+rVV10": 5.6, "r²SCAN": 5.1, "PBEsol": 6.1, "LDA": 6.6, "HSE06": 5.7}, {"member": "Mg", "r²SCAN+rVV10": 7.9, "r²SCAN": 7.4, "PBEsol": 8.1, "LDA": 8.6, "HSE06": 7.8}, {"member": "Ca", "r²SCAN+rVV10": 6.9, "r²SCAN": 6.3, "PBEsol": 7.2, "LDA": 7.9, "HSE06": 6.6}, {"member": "Sr", "note": "No value in r²SCAN+rVV10. It had 1 of its 24 columns turn over."}], "agreement": {"margin": 0.15, "all methods": {"on_each_member's_sign": {"agree": 3, "disagree": 0}, "on_each_pair's_order": {"agree": 3, "disagree": 0}}, "r²SCAN against r²SCAN+rVV10": {"on_each_member's_sign": {"agree": 3, "disagree": 0}, "on_each_pair's_order": {"agree": 3, "disagree": 0}, "mean_difference": -0.533, "mean_absolute_difference_as_percent_of_the_mean_size": 7.8, "mean_absolute_difference_in_changes_between_members_as_percent_of_their_mean_size": 4.3}, "PBEsol against r²SCAN+rVV10": {"on_each_member's_sign": {"agree": 3, "disagree": 0}, "on_each_pair's_order": {"agree": 3, "disagree": 0}, "mean_difference": 0.333, "mean_absolute_difference_as_percent_of_the_mean_size": 4.9, "mean_absolute_difference_in_changes_between_members_as_percent_of_their_mean_size": 13.0}, "LDA against r²SCAN+rVV10": {"on_each_member's_sign": {"agree": 3, "disagree": 0}, "on_each_pair's_order": {"agree": 3, "disagree": 0}, "mean_difference": 0.9, "mean_absolute_difference_as_percent_of_the_mean_size": 13.2, "mean_absolute_difference_in_changes_between_members_as_percent_of_their_mean_size": 13.0}, "HSE06 against r²SCAN+rVV10": {"on_each_member's_sign": {"agree": 3, "disagree": 0}, "on_each_pair's_order": {"agree": 3, "disagree": 0}, "mean_difference": -0.1, "mean_absolute_difference_as_percent_of_the_mean_size": 2.5, "mean_absolute_difference_in_changes_between_members_as_percent_of_their_mean_size": 17.4}}}, {"quantity": "the wurtzite phase's C33, in GPa", "methods_and_checks": ["DFT, for one domain at 0 K, from structures that the learned potential PET-MAD proposed. Each functional has its own relaxations. Against measurements, the stiffness of stress-free cells in r²SCAN+rVV10 had errors of −16 to +14% (19 values) in AlN and its alloys."], "members": [{"member": "Be", "r²SCAN+rVV10": 344.0, "r²SCAN": 341.0, "PBEsol": 324.0, "LDA": 340.0, "HSE06": 343.0}, {"member": "Mg", "r²SCAN+rVV10": 309.0, "r²SCAN": 308.0, "PBEsol": 288.0, "LDA": 302.0, "HSE06": 310.0}, {"member": "Ca", "r²SCAN+rVV10": 266.0, "r²SCAN": 264.0, "PBEsol": 248.0, "LDA": 260.0, "HSE06": 266.0}, {"member": "Sr", "note": "No value in r²SCAN+rVV10. It had 1 of its 24 columns turn over."}], "agreement": {"margin": 1.5, "all methods": {"on_each_member's_sign": {"agree": 3, "disagree": 0}, "on_each_pair's_order": {"agree": 3, "disagree": 0}}, "r²SCAN against r²SCAN+rVV10": {"on_each_member's_sign": {"agree": 3, "disagree": 0}, "on_each_pair's_order": {"agree": 3, "disagree": 0}, "mean_difference": -2.0, "mean_absolute_difference_as_percent_of_the_mean_size": 0.7, "mean_absolute_difference_in_changes_between_members_as_percent_of_their_mean_size": 2.6}, "PBEsol against r²SCAN+rVV10": {"on_each_member's_sign": {"agree": 3, "disagree": 0}, "on_each_pair's_order": {"agree": 3, "disagree": 0}, "mean_difference": -19.7, "mean_absolute_difference_as_percent_of_the_mean_size": 6.4, "mean_absolute_difference_in_changes_between_members_as_percent_of_their_mean_size": 3.8}, "LDA against r²SCAN+rVV10": {"on_each_member's_sign": {"agree": 3, "disagree": 0}, "on_each_pair's_order": {"agree": 3, "disagree": 0}, "mean_difference": -5.67, "mean_absolute_difference_as_percent_of_the_mean_size": 1.8, "mean_absolute_difference_in_changes_between_members_as_percent_of_their_mean_size": 3.8}, "HSE06 against r²SCAN+rVV10": {"on_each_member's_sign": {"agree": 3, "disagree": 0}, "on_each_pair's_order": {"agree": 3, "disagree": 0}, "mean_difference": 0.0, "mean_absolute_difference_as_percent_of_the_mean_size": 0.2, "mean_absolute_difference_in_changes_between_members_as_percent_of_their_mean_size": 2.6}}}]}